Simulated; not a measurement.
{"formula": "CoNi4Pt", "space_group": "Imma", "property": "relaxed structure and formation energy", "method": {"name": "r²SCAN", "program": "dft", "known_error": "On magnetic metals in our tests, it missed measured formation enthalpies by 0.08 eV per atom and volumes by 2% on average. Its competing phases and elements may have used any of our builds. Put on one zero, their energies agreed within 0.13 meV per atom in nine of ten, but about one magnetic run in fifty ended in another state."}, "notes": ["A learned potential took the relaxation's first steps, and DFT finished it. No distortion of lower symmetry was looked for, except any that an order of spins or orbitals brings, so the crystal may be unstable against one.", "The values with spin–orbit coupling rest on a further run, with no atom moved and the spins started along c. All the others leave it out.", "The hull is built from a list of measured and predicted phases of these elements, in the same method. Most of those were relaxed by a learned potential and then loosely by DFT, which in a few left the potential's cell as it was.", "In our tests the cohesive energies of 22 transition metals missed by 0.4 eV per atom on average, and a compound carries its elements' errors in proportion.", "The states at the Fermi level are averaged over about 0.1 eV.", "A label such as Ni1 counts that element's sites, in the structure's order.", "The formation energy is relative to ferromagnetic fcc Co (lower in r²SCAN than its usual form), ferromagnetic fcc Ni and fcc Pt.", "Our list of phases has no other structure of this formula, so none was compared.", "r²SCAN puts the magnetic metals Cr, Fe and Co too low in energy beside many of their compounds, so one that has been made can seem unstable, most of all where that element is among its competing phases. In our tests, the formation energies of CoSb, Co₂P, Zr₂Co, HfCo₂, FeGe, FeSi and Cr₃Si lay about 0.1 to 0.2 eV per atom above measured ones, but those of Pt's alloys with Cr or Fe (CrPt₃, FePt, FePt₃ and Fe₃Pt) lay about as far below.", "r²SCAN can give a metal moments that are too large, or that the real one lacks, and can choose the wrong order."], "structure": {"cell": {"a": 4.083, "b": 15.916, "c": 4.244}, "sites": [["Co", "4e", 0, 0.25, 0.4284], ["Ni", "8h", 0, 0.0966, 0.458], ["Ni", "8h", 0, 0.173, 0.935], ["Pt", "4a", 0, 0, 0]], "relaxed_in": "r²SCAN", "before_relaxation": {"source": "a calculated one from the Alexandria database", "space_group": "Imma", "cell": {"a": 4.088, "b": 16.271, "c": 4.274}, "sites": [["Co", "4e", 0, 0.25, 0.4289], ["Ni", "8h", 0, 0.0973, 0.4529], ["Ni", "8h", 0, 0.1737, 0.933], ["Pt", "4a", 0, 0, 0]]}}, "values": {"formation_energy_eV_per_atom": 0.035, "energy_above_hull_meV_per_atom": 104, "cohesive_energy_eV_per_atom": 4.8, "band_gap_eV": 0.0, "states_at_fermi_level_per_eV_per_atom": 1.15, "unenhanced_sommerfeld_coefficient_mJ_per_K2_per_mol_of_atoms": 2.7, "density_g_per_cm3": 11.77, "volume_Å3_per_atom": 11.49, "magnetic_order": "ferromagnetic", "kind_of_order_is_decided_in_this_method": true, "net_moment_μB_per_formula_unit": 5.23, "formation_energy_with_spin_orbit_eV_per_atom": 0.037, "band_gap_with_spin_orbit_eV": 0.0, "states_at_fermi_level_with_spin_orbit_per_eV_per_atom": 1.12, "dimensions_of_bonding": 3, "is_polar": false, "nearest_neighbours_Å": {"Ni–Ni": 2.36, "Co–Ni": 2.43, "Ni–Pt": 2.48}, "neighbours": {"Co": "10 Ni at 2.43 to 2.48 Å and 2 Co at 2.54 Å [anticuboctahedron]", "Ni1": "6 Ni at 2.36 to 2.70 Å, 1 Co at 2.44 Å and 4 Pt (1 at 2.48, 2 at 2.56 and 1 at 2.77 Å)", "Ni2": "7 Ni at 2.36 to 2.58 Å, 4 Co (1 at 2.43, 2 at 2.45 and 1 at 2.48 Å) and 1 Pt at 2.77 Å [anticuboctahedron]", "Pt": "10 Ni (2 at 2.48, 4 at 2.56 and 4 at 2.77 Å) and 4 Pt at 2.94 Å"}, "lowest_mixture_of_other_formulas": [{"formula": "Ni3Pt", "space_group": "Pm-3m", "share_of_atoms": 0.407, "formation_energy_eV_per_atom": -0.09, "structure_is_from": "the Materials Project"}, {"formula": "CoNi8", "space_group": "I4/mmm", "share_of_atoms": 0.333, "formation_energy_eV_per_atom": -0.007, "structure_is_from": "Alexandria"}, {"formula": "Co2NiPt", "space_group": "Cmcm", "share_of_atoms": 0.259, "formation_energy_eV_per_atom": -0.117, "structure_is_from": "our own calculations"}], "energy_above_that_mixture_meV_per_atom": 104}, "run_times": {"relaxation_and_ground_state": ["The learned potential PET-OMat, first guess at the structure, which DFT may not use (12 atoms): 11 s on 4 vCPUs (AMD EPYC).", "r²SCAN single point, 2 runs (12 atoms): 21 s (336 k-points, light settings) and 31 s (64 k-points, spin-polarised) on 4 vCPUs (Intel Xeon).", "r²SCAN single point, 29 runs (spin-polarised): from 11 s (12 atoms, 336 k-points, light settings) to 2.6 min (24 atoms, 200 k-points, light settings) on 16 vCPUs (Intel Xeon), summing to 22 min.", "r²SCAN relaxation, 4 runs (spin-polarised): from 28 s (12 atoms, 320 k-points, 5 steps) to 75 s (12 atoms, 320 k-points, 7 steps) on 16 vCPUs (Intel Xeon), summing to 4.0 min.", "r²SCAN single point (12 atoms, 336 k-points, spin-polarised, light settings): 5.9 min on 16 vCPUs (Intel Xeon).", "r²SCAN single point (24 atoms, 200 k-points, spin-polarised, light settings): 9.2 min on 32 vCPUs (Intel Xeon).", "r²SCAN single point, with its SCF unconverged (24 atoms, 200 k-points, spin-polarised, light settings): 6.0 min on 16 vCPUs (Intel Xeon).", "r²SCAN single point with band energies (12 atoms, 720 k-points, bands at 296 k-points, spin-polarised): 66 s on 16 vCPUs (Intel Xeon).", "r²SCAN single point with density of states (12 atoms, 147 k-points, 1,176-point k-mesh for the density of states, spin-polarised): 47 s on 16 vCPUs (Intel Xeon).", "r²SCAN+SOC single point with density of states (12 atoms, 147 k-points, 1,176-point k-mesh for the density of states): 1.8 min on 16 vCPUs (Intel Xeon).", "Together these used 16 vCPU-hours."]}}